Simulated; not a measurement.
{"formula": "MgCdO2", "space_group": "R-3m", "property": "point defect", "of": {"defect": "interstitial O"}, "method": {"name": "r²SCAN supercell at one k-point, searched from several starting structures in PBEsol, corrected for its size, and set against HSE06's band edges", "program": "VASP 6.6.1, with our DFT code for the band edges and the permittivity, and pydefect 0.10.1 for the correction"}, "notes": ["Charges from +2 to −2 were calculated, in a supercell of 72 atoms whose images lie 9.5 Å apart. There, at one mean-value k-point, away from Γ, VASP relaxed 15 defect structures with PBEsol, and then, with r²SCAN, the best at each charge that the defect held. A relaxation stops, often at its first step in the second functional, once it is predicted to gain under 4 meV more in the first or 8 meV in the second, and that gain is counted. One that runs out of steps may have up to 50 meV left. The size correction (after Kumagai and Oba) uses a static permittivity of 13.5 to 14.9 by axis.", "The remaining notes are on the crystal's structure and ground state.", "The gap of an oxide of Zn, Cd, In or tetravalent Sn in r²SCAN is often half the real one."], "caution": "Some of these results are doubtful; see the notes after them.", "values": {"host_band_gap_eV": 2.93, "stable_charges": [0], "further_charges_may_be_stable": true, "transition_levels": [], "formation_energy_with_fermi_level_at_valence_band_top_eV": {"+2": 3.28, "0": 2.95, "-1": 6.52, "-2": 9.66}, "formation_energy_with_fermi_level_in_mid_gap_eV": 2.95, "growth_for_these_energies": {"favours_the_defect": "most", "chemical_potentials_from_elements_at_0_K_eV": {"O": -1.1}, "in_equilibrium_with": ["the phases into which the crystal would decompose, in its place", "O₂ gas at 1000 K and 1 bar"]}, "opposite_growth": {"chemical_potentials_from_elements_at_0_K_eV": {"O": -2.51}, "in_equilibrium_with": ["the phases into which the crystal would decompose, in its place", "elemental Cd", "solid CdO from the Materials Project"], "adds_to_formation_energy_eV": 1.41}}, "structure": {"cell": {"a": 3.139, "c": 15.717}, "sites": [["Mg", "3a", 0, 0, 0], ["Cd", "3b", 0, 0, 0.5], ["O", "6c", 0, 0, 0.2604]], "relaxed_in": "r²SCAN", "starting_structure": "a calculated one from the Open Quantum Materials Database"}, "ground_state": {"method": "r²SCAN", "program": "our DFT code", "energy_above_hull_meV_per_atom": 59, "magnetic_order": "none"}, "notes_on_the_results": {"notes": ["Aligned by the mean electrostatic potential, HSE06's valence-band top lies 0.76 eV below r²SCAN's, and its conduction-band bottom 0.13 eV above r²SCAN's, whose gap is 2.04 eV with the supercell's settings. Unless it is said below, a deep level stays put while those edges move, so its depth changes by that edge's shift.", "The defect is neutral at every Fermi level, with no level in the gap. It isn't clear whether one of its orbitals shifts with a band edge from r²SCAN to HSE06, which leaves its donor level (between 2.12 and 2.93 eV below the conduction-band bottom) unsettled.", "At a charge of 0, it has 1 O at 1.47 Å, and one O atom has moved 0.8 Å away from it.", "These energies put the crystal 59 meV per atom above its competing phases of other formulas, so it is taken as level with them, which narrows the chemical potentials' range or fixes them. From its element at 0 K, whatever else that would form, it costs 1.10 eV less.", "These further numbers aren't settled. A state at a charge of +1 isn't counted, since a carrier is too loosely held for this method to be trusted on its energy. If it is counted, then by r²SCAN's own states, at +2, +1, 0, −1 and −2, (+1/0) lies 0.05 eV above the valence-band top. A carrier in a wide orbital is counted from its band edge there, and moves with it from r²SCAN to HSE06. The energy of so spread a hole depends on the cell. At its one k-point, the perfect crystal's highest filled level lies 0.05 eV below the valence-band top.", "O₂ is taken as no richer than at 1000 K and 1 bar, and all else is at 0 K. No growth is in equilibrium with so unstable a crystal. Its own atoms' chemical potentials are on average 0.06 eV higher than those that are used, and one element's may be many times that, which would shift the formation energies, but not the levels.", "At a charge of +2, where it isn't stable, the last carriers may be the band's own, which only so small a cell holds near the defect. Only its likeliest places were calculated, so a lower one may have been missed. Only the nearest neighbours are listed, so longer bonds may be left out. HSE06 often makes so wide a gap too narrow, by a few tenths of an eV or, in the widest, by over 2 eV, so levels may lie further from one edge or both than is given, and one just inside the true gap may be missed. The edges' error also passes into the formation energies of charged states, and of those with a shallow or localised carrier."], "on_the_method": {"known_error": "This sort of defect wasn't checked systematically, but donors' levels deeper than 0.1 eV were 0.4 eV from measured ones on average, and anion vacancies' 0.6 eV; formation energies were 0.5 eV off for Schottky and Frenkel pairs, nearly all in halides, and a like calculation of neutral oxygen vacancies was 0.8 eV off."}}, "run_times": {"this_property": ["Our DFT code, r²SCAN single point (4 atoms, 256 k-points): 2 s on 4 vCPUs (Intel Xeon 6975P-C).", "Our DFT code, HSE06 single point with band energies (4 atoms, 256 k-points, bands at 2 k-points): 16 s on 16 vCPUs (AMD EPYC).", "Our DFT code, r²SCAN single point with band energies (4 atoms, 500 k-points, bands at 4 k-points): 9 s on 4 vCPUs (Intel Xeon Platinum 8124M).", "Our DFT code, r²SCAN DFPT Γ-point phonons, permittivity and Born charges with their ground state (4 atoms, 432 k-points, further k-points of its own for the field's response): 20 s on 4 vCPUs (Intel Xeon 6975P-C).", "pydefect, finite-size charge corrections, 14 runs: 2 to 3 s each on 4 vCPUs, summing to 33 s.", "Its runs, timed or not, include those on the perfect crystal, and any on an element, but not those behind its hull of competing phases."]}}